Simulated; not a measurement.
{"formula": "TiNi", "space_group": "Cmcm", "property": "Bader charges", "method": {"name": "r²SCAN, with Bader's analysis of the density", "program": "our DFT code", "known_error": "In our tests on over 100 crystals, our DFT code's and VASP's mean charges of an element differed by 0.01 e in the median, and by about 0.3 e at most, in perchlorates, where our DFT code's match a calculation with all the electrons."}, "notes": ["A Bader charge is not an oxidation state: in a salt it's usually smaller, and in an alloy it also counts how the atoms share the space.", "Our own script averages the atoms' charges, and gives any maximum of the density on a bond between two like atoms of a non-metal or metalloid to those atoms.", "Electrons between the atoms, as in an electride, count as an atom's unless the density has a maximum there."], "structure": {"cell": {"a": 2.903, "b": 9.371, "c": 3.976}, "sites": [["Ti", "4c", 0, 0.1422, 0.25], ["Ni", "4c", 0, 0.4147, 0.25]], "relaxed_in": "r²SCAN", "starting_structure": "a measured one from the Crystallography Open Database"}, "values": {"mean_charges_e": {"Ti": 1.35, "Ni": -1.35}, "mean_basin_volumes_Å3": {"Ti": 10.2, "Ni": 16.8}}, "ground_state": {"method": "r²SCAN", "program": "our DFT code", "energy_above_hull_meV_per_atom": 0, "magnetic_order": "none"}, "notes_on_the_results": {"notes": ["The remaining notes are on the crystal's structure and ground state.", "The crystal's relaxation began in space group P2_1/m with 4 atoms in the primitive cell, and ended within 0.03 Å of the higher symmetry of space group Cmcm."]}, "run_times": {"this_property": ["Our DFT code, r²SCAN single point with Bader charges (4 atoms, 3,864 k-points): 18 s on 16 vCPUs (AMD EPYC)."]}}